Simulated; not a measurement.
{"material": "amorphous B₆₇Si₃₃ oxide", "nominal_atomic_percent": {"B": 25.14, "O": 62.48, "Si": 12.38}, "how_its_cells_were_made": "The learned potential PET-MAD-S 1.6 cooled 6 melts of about 100 atoms (starting temperature 3700 to 4500 K) at 100 to 120 K/ps, with its pressure corrected to DFT's, to 45% of their starting temperature, and then to 300 K in a few ps. VASP, in r²SCAN+rVV10 without spin, then relaxed each glass's atoms and volume at 0 K. Springs kept the hot anions from pairing. So fast a quench leaves more disorder than a real glass has, and the composition may really crystallise or unmix.", "caution": "Some of these results are doubtful; see the notes after them.", "cell": "Number 2 of 6. One cell's values scatter about the glass's.", "atoms_in_the_cell": {"B": 26, "O": 63, "Si": 12}, "structure": {"method": "A learned potential's quench, last relaxed in r²SCAN+rVV10 by our DFT code.", "cubic_cell_side_angstrom": 11.337, "positions_angstrom": {"B": [[6.62, 7.0, 1.47], [1.38, 4.67, 3.69], [2.31, 7.19, 9.51], [5.18, 9.65, 4.29], [2.51, 8.3, 7.25], [6.1, 7.56, 3.83], [0.27, 5.81, 10.16], [10.03, 1.11, 2.74], [0.9, 3.57, 9.47], [8.51, 5.15, 1.83], [0.62, 9.9, 10.71], [9.8, 7.94, 3.2], [7.99, 11.29, 8.8], [2.77, 6.62, 0.54], [8.24, 8.91, 9.51], [7.14, 7.75, 7.6], [2.16, 3.98, 7.43], [6.55, 0.37, 4.23], [3.75, 10.47, 7.43], [5.6, 5.76, 7.97], [10.29, 7.85, 10.56], [8.78, 1.91, 10.15], [10.11, 5.18, 5.86], [8.38, 4.25, 10.84], [2.71, 11.02, 9.73], [8.46, 0.56, 0.94]], "O": [[1.62, 10.19, 9.79], [7.57, 5.21, 10.28], [2.96, 9.52, 6.85], [10.15, 8.13, 2.04], [6.24, 6.77, 7.3], [9.04, 0.37, 2.14], [2.4, 3.82, 3.98], [8.97, 8.07, 10.29], [8.82, 5.64, 5.92], [3.58, 10.99, 8.68], [7.02, 11.12, 7.87], [10.39, 4.05, 5.14], [0.35, 4.21, 2.9], [5.26, 5.87, 9.29], [7.7, 6.23, 1.74], [5.78, 2.19, 0.81], [3.96, 10.21, 4.06], [8.81, 3.26, 10.01], [11.09, 5.91, 6.47], [7.2, 8.35, 8.81], [5.37, 4.71, 0.32], [9.15, 4.93, 3.01], [1.75, 7.6, 6.37], [3.36, 3.07, 0.25], [9.45, 7.77, 4.44], [5.57, 2.05, 7.47], [3.42, 1.42, 3.56], [4.56, 3.09, 5.25], [2.91, 7.31, 10.77], [9.09, 1.31, 0.0], [3.0, 0.57, 10.72], [7.18, 0.06, 0.76], [9.76, 2.35, 3.21], [6.34, 10.35, 4.12], [8.01, 8.08, 6.59], [2.32, 5.04, 6.6], [1.22, 6.42, 9.35], [2.66, 5.96, 1.55], [4.67, 11.29, 1.75], [0.3, 4.46, 10.32], [10.62, 6.52, 10.76], [2.91, 7.85, 8.49], [5.29, 8.32, 4.61], [6.13, 7.12, 0.19], [4.58, 3.61, 2.61], [4.77, 10.96, 6.66], [11.27, 8.77, 10.42], [1.0, 3.87, 8.14], [1.38, 2.4, 9.94], [7.03, 6.74, 4.4], [8.71, 4.23, 0.83], [8.54, 10.24, 9.49], [8.45, 1.22, 9.02], [3.18, 3.08, 7.55], [0.32, 10.63, 0.48], [6.53, 1.18, 3.13], [1.28, 5.88, 4.35], [11.24, 0.51, 2.89], [5.29, 4.66, 7.24], [2.18, 10.74, 2.32], [6.75, 0.9, 5.46], [1.36, 1.64, 1.13], [5.96, 7.67, 2.47]], "Si": [[6.03, 0.81, 1.61], [3.74, 2.99, 3.85], [6.04, 0.61, 6.9], [2.29, 1.95, 11.19], [0.92, 0.18, 1.69], [10.25, 3.85, 3.53], [4.74, 3.41, 1.01], [6.1, 5.75, 10.66], [1.28, 6.12, 5.95], [8.28, 7.04, 5.36], [3.56, 11.27, 2.94], [4.66, 3.24, 6.85]]}}, "density": {"method": "The volume that VASP's r²SCAN+rVV10 gave after the learned potential's quench.", "known_error": "It was 4% from the measured density (root mean square) in 45 oxide glasses and dense films.", "g_per_cm3": 1.85}, "thermal_conductivity": {"method": "Calculated by the harmonic theory of Allen and Feldman, in r²SCAN+rVV10 without spin, by our plane-wave PAW DFT code. That relaxed the cell's atoms again at its volume, to 0.003 eV/Å, and found its force constants by perturbation theory, at 500 eV and Γ. They were interpolated to 4×4×4 wavevectors, with the long-ranged forces of the Born charges. A mode's diffusivity sums its couplings to the others by the heat flux, and we gave that sum's delta function a Gaussian's standard deviation of 1.9 meV, which is four spacings of the lower half of the modes. The modes have Bose–Einstein statistics, and the structure is frozen at every temperature. Anharmonicity, the long free paths of sound waves, any electrons' heat and a film's interfaces are left out.", "known_error": "It usually reads low, and it failed its check on films. For about 55 bulk oxide glasses at room temperature, it gave a median 0.8 of the measured value, and 0.65 to 1.1 for eight in ten. About a quarter of those were measured as diffusivities, which we multiplied by our own heat capacities. For 19 oxide and nitride films the median was 0.8 too, but that range was 0.5 to 1.6, and it predicted the changes between one laboratory's films no better than assuming none. In–Zn and In–Ga–Zn oxides read 0.45 to 0.75, and no oxide of Hf or Zr could be checked. Other temperatures are nearly unchecked, and the cold values can be much lower still, as Si₃N₄'s was at 100 K.", "at_300_k_w_per_m_k": 0.605, "along_x_y_and_z_at_300_k_w_per_m_k": [0.525, 0.66, 0.629], "by_temperature_w_per_m_k": {"100 K": 0.308, "150 K": 0.41, "200 K": 0.489, "250 K": 0.552, "300 K": 0.605, "400 K": 0.688, "500 K": 0.75, "600 K": 0.795}}, "dielectric_response": {"method": "Perturbation theory in r²SCAN+rVV10 by our DFT code, on a shifted 2×2×2 mesh, with the ions' part from the harmonic modes at Γ. One soft mode can dominate that part in a cell.", "known_error": "These weren't themselves checked against measurements. In 356 oxide cells both constants were a median 2% above those of a method in VASP, whose static constant erred by about 25% against measured oxides. That one was 1.6 to 1.8 times too high for five of nine films with much La or Zr, and only 0.4 to 0.6 of the four highest measured constants, those of Nb₂O₅, SrTa₂O₆, LaLuO₃ and a bismuth borate.", "electronic_dielectric_constant": 2.06, "static_dielectric_constant": 3.37, "mean_born_charges_e": {"B": 2.19, "O": -1.52, "Si": 3.2}}, "notes_on_the_results": {"caution": ["In this cell, as last relaxed in r²SCAN+rVV10 by our DFT code, boron has only two neighbours within 2 Å at 2 of 26 sites. The learned potential's fast quench often leaves such atoms, which a real glass needn't have. In r²SCAN+rVV10, cells with them typically have a harmonic mode at 1,800 to 2,100 cm⁻¹, which cells without them lack."]}, "run_times": ["r²SCAN+rVV10 relaxation, perturbation theory with a field and Allen–Feldman sums in our DFT code (101 atoms): 476 s on 16 vCPUs (AMD EPYC)."]}